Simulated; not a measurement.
{"formula": "Na3Ba3BiAs2", "space_group": "P-62m", "property": "relaxed structure and formation energy", "method": {"name": "r²SCAN+rVV10", "program": "dft"}, "notes": ["A learned potential took the relaxation's first steps, and DFT finished it. No distortion of lower symmetry was looked for, except any that an order of spins or orbitals brings, so the crystal may be unstable against one.", "The values with spin–orbit coupling rest on a further run, with no atom moved. All the others leave it out.", "The hull is built from a list of measured and predicted phases of these elements, in the same method. Most of those were relaxed by a learned potential and then loosely by DFT, which in a few left the potential's cell as it was.", "Without spin–orbit coupling, which lowers free atoms of Tl, Pb, Bi and Po, the cohesive energy is too high.", "Our list of phases has no other structure of this formula, so none was compared.", "Without spin–orbit coupling, the gap in r²SCAN+rVV10 of a compound of Pb, Bi or Po can be far wider than the real one, as it is in PbTe and Bi₂Te₃.", "With spin–orbit coupling a gap in r²SCAN+rVV10 is usually too narrow, so it needn't be nearer the real one than the gap without."], "structure": {"cell": {"a": 8.213, "c": 4.883}, "sites": [["Na", "3f", 0.2512, 0, 0], ["Ba", "3g", 0.5682, 0, 0.5], ["Bi", "1b", 0, 0, 0.5], ["As", "2c", "1/3", "2/3", 0]], "relaxed_in": "r²SCAN+rVV10", "before_relaxation": {"source": "a calculated one from the Open Quantum Materials Database", "space_group": "P-62m", "cell": {"a": 8.305, "c": 4.898}, "sites": [["Na", "3f", 0.2517, 0, 0], ["Ba", "3g", 0.57, 0, 0.5], ["Bi", "1b", 0, 0, 0.5], ["As", "2c", "1/3", "2/3", 0]]}}, "values": {"formation_energy_eV_per_atom": -1.041, "energy_above_hull_meV_per_atom": 4, "cohesive_energy_eV_per_atom": 3.12, "band_gap_eV": 1.17, "gap_is_direct": true, "least_direct_gap_eV": 1.17, "density_g_per_cm3": 4.89, "volume_Å3_per_atom": 31.7, "magnetic_order": "none", "formation_energy_with_spin_orbit_eV_per_atom": -1.036, "band_gap_with_spin_orbit_eV": 0.94, "least_direct_gap_with_spin_orbit_eV": 0.94, "dimensions_of_bonding": 3, "is_polar": false, "nearest_neighbours_Å": {"Na–As": 3.13, "Na–Bi": 3.2, "Ba–As": 3.45}, "neighbours": {"Na": "2 As at 3.13 Å and 2 Bi at 3.20 Å [NaAs₂Bi₂ tetrahedron, angles 98 to 115°]", "Ba": "4 As at 3.45 Å and 1 Bi at 3.55 Å [BaAs₄, all to one side, with angles of 87, 90 and 161°]", "Bi": "6 Na at 3.20 Å and 3 Ba at 3.55 Å", "As": "3 Na at 3.13 Å and 6 Ba at 3.45 Å [AsNa₃Ba₆ tricapped trigonal prism]"}, "shortest_distances_of_other_pairs_Å": {"Na–Ba": 3.57, "Na–Na": 3.57}, "lowest_mixture_of_other_formulas": [{"formula": "NaBaAs", "space_group": "P-62m", "share_of_atoms": 0.667, "formation_energy_eV_per_atom": -1.082, "structure_is_by_analogy": true}, {"formula": "NaBaBi", "space_group": "P-62m", "share_of_atoms": 0.333, "formation_energy_eV_per_atom": -0.97, "structure_is_from": "the Materials Project"}], "energy_above_that_mixture_meV_per_atom": 4}, "notes_on_the_results": {"notes": ["Through its 4 As, Ba shares edges with 6 Ba, and corners with 8 Ba (Ba–As–Ba 139°). That count leaves out Na and Bi.", "The formation energy is relative to bcc Na, bcc Ba, rhombohedral Bi and grey As.", "No moments survive from a start with parallel spins.", "The band gap is direct, at Γ."], "on_the_method": {"known_error": "On compounds with a large volume per atom in our tests, it missed measured formation enthalpies by 0.06 eV per atom and volumes by 1.7% on average. Its competing phases and elements may have used any of our builds. Put on one zero, their energies agreed within 0.13 meV per atom in nine of ten, but about one magnetic run in fifty ended in another state."}}, "run_times": {"relaxation_and_ground_state": ["The learned potential PET-MAD, first guess at the structure, which DFT may not use (9 atoms): 24 s on 4 vCPUs (Intel Xeon).", "r²SCAN+rVV10 single point, 3 runs (9 atoms): from 9 s (36 k-points) to 28 s (200 k-points) on 4 vCPUs (Intel Xeon), summing to 59 s.", "r²SCAN+rVV10 relaxation (9 atoms, 45 k-points, 5 steps): 21 s on 4 vCPUs (Intel Xeon).", "r²SCAN+rVV10 single point with band energies, 2 runs (9 atoms, 45 k-points): 20 s (bands at 3 k-points) and 46 s (bands at 49 k-points) on 4 vCPUs (Intel Xeon).", "r²SCAN+rVV10+SOC single point with band energies, 2 runs (9 atoms, 36 k-points): 10 s (bands at 7 k-points) and 16 s (with a search for the band edges over many further k-points) on 16 vCPUs.", "Together these used 18 vCPU-minutes."]}}